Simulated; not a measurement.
{"formula": "Zr3Ni", "space_group": "Cmcm", "property": "Bader charges", "method": {"name": "r²SCAN, with Bader's analysis of the density", "program": "our DFT code", "known_error": "In our tests on over 100 crystals, our DFT code's and VASP's mean charges of an element differed by 0.01 e in the median, and by about 0.3 e at most, in perchlorates, where our DFT code's match a calculation with all the electrons."}, "notes": ["Sites are numbered by element in the order of the structure's list, and are given only where an element's atoms differ by 0.05 e or more.", "A Bader charge is not an oxidation state: in a salt it's usually smaller, and in an alloy it also counts how the atoms share the space.", "Our own script averages the atoms' charges, and gives any maximum of the density on a bond between two like atoms of a non-metal or metalloid to those atoms.", "Electrons between the atoms, as in an electride, count as an atom's unless the density has a maximum there."], "structure": {"cell": {"a": 3.238, "b": 10.725, "c": 9.172}, "sites": [["Zr", "4c", 0, 0.0816, 0.25], ["Zr", "8f", 0, 0.3666, 0.0522], ["Ni", "4c", 0, 0.7762, 0.25]], "relaxed_in": "r²SCAN", "starting_structure": "a calculated one from the Alexandria database"}, "values": {"mean_charges_e": {"Zr": 0.61, "Ni": -1.84}, "charges_of_unlike_sites_e": {"Zr1": 0.78, "Zr2": 0.53}, "mean_basin_volumes_Å3": {"Zr": 19.7, "Ni": 20.6}}, "ground_state": {"method": "r²SCAN", "program": "our DFT code", "energy_above_hull_meV_per_atom": 5, "magnetic_order": "none"}, "run_times": {"this_property": ["Our DFT code, r²SCAN single point with Bader charges (8 atoms, 600 k-points): 41 s on 4 vCPUs (AMD EPYC)."]}}